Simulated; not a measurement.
{"material": "amorphous Al₅₂Si₄₈ oxynitride with 38% N", "family": "silicate, aluminate and oxynitride glasses", "design": {"Al": 52, "Mg": 0, "Sr": 0, "La": 0, "Y": 0, "Sc": 0, "Ta": 0, "Ti": 0, "nitrogen": 38}, "nominal_atomic_percent": {"Al": 21.12, "Si": 19.5, "O": 36.82, "N": 22.57}, "method": "A learned potential (a NEP fitted to r²SCAN) cooled 16 melts of about 400 atoms from 3794 K at 7 K/ps in LAMMPS. Anions were kept from pairing in the melts, and any percentage of N in the name is of the anions. The densities and neighbours are the potential's, at 300 K, over the 16 that stayed amorphous. The mean coordination counts the anions around a cation, which lie within 2.4 Å of Al and 2.1 Å of Si, or 0.1 Å more for nitrogen. The neighbours are counted in the same way. The rest are means over small cells, which the potential quenched faster. r²SCAN in the DFT code relaxed the atoms without spin, in a cell whose volume the potential had set, and HSE06 was run on the result. A gap lies between a cell's highest filled and lowest empty levels at Γ, so tail and defect states count. The formation energy is from the elements' crystals and O₂ and N₂ molecules, with no correction. The quench is many orders of magnitude faster than any real melt's, and the glass has no hydrogen or pores, so a deposited film may be denser or lighter. This composition may crystallise, unmix or lose nitrogen when it is really melted.", "check_against_measurements": {"summary": "This method's density was compared with 56 measurements on bulk silicate, aluminate and oxynitride glasses, of which 23 were new after the potential's last refit. It was 4% low on average and 11% low at worst, in the only glass with Ta, and a change between two glasses was off by 3.7% (root mean square). Only one glass had Ti, and every one with nitrogen also had Mg, Sr, Sc, Y or La. The number density is the same quantity over the known mean mass, so it has the same errors. No deposited film was compared, and nor was any gap, formation energy or coordination number.", "properties": {"density": {"bar": "met", "least_change_taken_as_resolved": "8%"}, "number density": {"bar": "met", "least_change_taken_as_resolved": "8%"}}}, "density_g_per_cm3": {"mean": 2.824, "standard_error": 0.008}, "atoms_per_nm3": {"mean": 84.094, "standard_error": 0.252}, "mean_coordination": {"mean": 4.152, "standard_error": 0.01}, "formation_energy_ev_per_atom": {"mean": -2.231, "standard_error": 0.008}, "r2scan_gap_ev": {"mean": 3.332, "standard_error": 0.106}, "hse06_gap_ev": {"mean": 4.247, "standard_error": 0.11}, "each_glass_density_g_per_cm3": [2.865, 2.826, 2.808, 2.833, 2.876, 2.841, 2.791, 2.795, 2.848, 2.838, 2.802, 2.763, 2.787, 2.824, 2.807, 2.884], "neighbours": {"Al": {"O": {"number": 2.766, "distance_angstrom": 1.838}, "N": {"number": 1.523, "distance_angstrom": 1.905}}, "Si": {"O": {"number": 1.891, "distance_angstrom": 1.657}, "N": {"number": 2.112, "distance_angstrom": 1.728}}}, "small_cells": {"asked": 6, "relaxed": 6, "with_hse06": 6, "whose_relaxation_ended_early": 0, "with_crystalline_order": 0}, "run_times": ["a learned potential's quench at 7 K/ps in LAMMPS, 4 melts to a run, 4 runs (399 to 401 atoms): 3,139 to 5,507 s each on 4 vCPUs (AMD EPYC, Intel Xeon).", "a learned potential's quench of 6 small cells in LAMMPS (79 atoms): 270 s on 4 vCPUs (AMD EPYC).", "r²SCAN relaxation, 6 runs (79 to 81 atoms): 10 to 34 s each on 16 vCPUs (AMD EPYC).", "r²SCAN single point, 6 runs (79 to 81 atoms): 4 to 7 s each on 16 vCPUs (AMD EPYC, Intel Xeon).", "HSE06 single point, 6 runs (79 to 81 atoms): 10 to 16 s each on 16 vCPUs (AMD EPYC, Intel Xeon)."]}